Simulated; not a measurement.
{"formula": "La5TaN6", "space_group": "C2/m", "property": "optical response and colour of a metal", "method": {"name": "r²SCAN", "program": "dft", "known_error": "In our tests on 21 metals, its reflectance near 633 nm missed the measured one by 4 percentage points in the median, but by 19 to 28 in copper, TiN and AuAl₂, and in an earlier test by 38 in VN."}, "notes": ["The spectrum is that of independent particles, without local fields or spin–orbit coupling. The free electrons' damping isn't calculated, but taken as 0.1 eV. The transitions between bands are smeared by 0.1 eV, and their lifetimes, which would smooth peaks and dips, are left out.", "A reflectance is a flat surface's at normal incidence, and the colour is that of its mirror reflection in daylight. They and ε are means over polarisations. The film is free-standing and has that mean ε, and the sunlight is AM1.5G. The sphere is far smaller than the wavelength, and a value for a range is a mean over photon energy.", "r²SCAN misplaces the f levels of La, so the transitions from or to them are unreliable.", "The lowest plasmon is taken as the first energy at which ε₁ rises through zero with an ε₂ under 2, or under 5 if that zero is sharp. The strongest peak of energy loss can lie far higher."], "values": {"unscreened_plasma_energy_of_free_electrons_eV": 3.55, "least_unscreened_plasma_energy_over_polarisations_eV": 3.29, "polarisation_of_plasmon_and_onset": "in the direction in which the crystal conducts best", "lowest_plasmon_eV": 1.47, "interband_onset_eV": null, "width_of_clear_window_above_plasmon_eV": 0.18, "reflectance_percent": {"450 nm": 26, "550 nm": 22, "633 nm": 19, "650 nm": 19}, "permittivity_at_633_nm": {"ε1": 5.1, "ε2": 3.1}, "interband_ε2": {"0.5 eV": 16, "0.75 eV": 10, "1 eV": 5.0, "1.25 eV": 3.6, "1.5 eV": 2.3, "2 eV": 3.0, "3 eV": 4.7, "5 eV": 9.1}, "colour_CIELAB": {"L*": 54, "a*": -1, "b*": -6, "C*": 6}, "sunlight_absorbed_by_an_opaque_piece_percent": 65, "daylight_through_a_10_nm_film_percent": 66, "width_of_hyperbolic_range_eV": 0.0, "absorption_of_a_small_sphere_in_water_um2_per_um3": {"400 to 700 nm": 9.4, "700 to 1350 nm": 18}, "mean_interband_ε2_from_800_to_2500_nm": 6.9}, "structure": {"cell": {"a": 6.247, "b": 10.846, "c": 6.188, "beta": 109.19}, "sites": [["La", "2a", 0, 0, 0], ["La", "4g", 0, 0.337, 0], ["La", "4h", 0, 0.1675, 0.5], ["Ta", "2d", 0, 0.5, 0.5], ["N", "4i", 0.2868, 0, 0.7277], ["N", "8j", 0.215, 0.3582, 0.7164]], "relaxed_in": "r²SCAN", "starting_structure": "a calculated one from the Alexandria database"}, "ground_state": {"method": "r²SCAN", "program": "dft", "energy_above_hull_meV_per_atom": 40, "magnetic_order": "none"}, "notes_on_the_results": {"notes": ["The free electrons' plasma energy is 3.55 eV (3.9 at 46° from c, 3.4 at 26° from a and 3.3 along b). The plasmon is given for light polarised in the direction in which the crystal conducts best. With the transitions between bands, the lowest plasmon lies at 1.47 eV, where that polarisation's ε₁ rises through zero and ε₂, with the free electrons' part, is 1.4.", "Up to 8 eV, the mean ε₂ of the transitions between bands has a local peak of 9.1 at 5.0 eV. For light polarised in the direction in which the crystal conducts best, the ε₂ of the transitions between bands is already over 1 at 0.3 eV, the lowest energy that is looked at, so no onset is given. But it falls under 1 higher up. Counting only energies below 5 eV, it stays there longest from 1.41 eV, and that stretch ends at 1.65 eV. It stays under 1 from the plasmon up to 1.65 eV, which is a clear window of 0.18 eV.", "At 633 nm, depending on the polarisation, the reflectance runs from 18 to 21%, a contrast of 3 points.", "Between 0.5 and 5 eV, a small sphere of it in water absorbs with its most prominent peak at 1.28 eV, where its cross-section for each volume is 41 μm² per μm³ and ε is −3.4 + 1.9i for the polarisation that absorbs most. The sphere's plasmon needs ε₁ near −3.5 and a small ε₂.", "From 1.41 eV to 1.47 eV, ε₁ is negative for one polarisation and positive for another. But to count as hyperbolic it has to be larger in size than ε₂ in both, and no such range is 0.05 eV wide. Within that stretch it comes nearest at 1.46 eV, where ε is −0.24 + 1.4i at 53° from c and 0.54 + 2.6i at 34° from a."]}, "run_times": {"this_property": ["r²SCAN single point with independent-particle optics (12 atoms, 288 k-points, 176 bands, k·p interpolation between the k-points): 55 s on 16 vCPUs (AMD EPYC)."]}}